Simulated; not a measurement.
{"material": "amorphous Ta₆₄Si₃₀Te₆ oxide", "nominal_atomic_percent": {"O": 69.88, "Si": 9.04, "Ta": 19.28, "Te": 1.81}, "how_its_cells_were_made": "The learned potential PET-MAD-S 1.6 cooled 6 melts of about 100 atoms (starting temperature 3900 to 4500 K) at 87 to 98 K/ps, with its pressure corrected to DFT's, to 45% of their starting temperature, and then to 300 K in a few ps. VASP, in r²SCAN+rVV10 without spin, then relaxed each glass's atoms and volume at 0 K. Springs kept the hot anions from pairing. So fast a quench leaves more disorder than a real glass has, and the composition may really crystallise or unmix.", "cell": "Number 6 of 6. One cell's values scatter about the glass's.", "atoms_in_the_cell": {"O": 72, "Si": 9, "Ta": 20, "Te": 2}, "structure": {"method": "A learned potential's quench, last relaxed in r²SCAN+rVV10 by our DFT code.", "cubic_cell_side_angstrom": 11.491, "positions_angstrom": {"O": [[0.11, 8.69, 0.2], [1.9, 11.04, 8.43], [2.18, 6.3, 0.08], [4.17, 11.36, 0.25], [8.25, 9.37, 0.34], [5.37, 5.31, 5.42], [9.79, 7.79, 4.88], [11.1, 4.34, 9.37], [5.03, 7.86, 4.66], [1.47, 2.91, 11.19], [4.7, 2.81, 5.16], [5.11, 10.62, 5.0], [0.52, 9.15, 4.07], [3.91, 6.23, 7.48], [6.9, 6.46, 7.14], [6.57, 4.78, 0.75], [9.52, 6.92, 8.18], [0.44, 0.24, 4.06], [8.25, 1.12, 1.57], [9.63, 2.61, 4.96], [4.79, 10.89, 8.9], [10.19, 10.67, 10.38], [1.89, 4.66, 2.37], [2.42, 1.91, 4.03], [7.36, 9.21, 9.42], [2.92, 8.99, 0.22], [8.22, 3.8, 9.73], [5.06, 4.35, 2.99], [3.55, 1.64, 10.1], [2.54, 4.66, 9.33], [2.76, 3.76, 6.76], [3.41, 9.29, 6.73], [4.44, 9.41, 2.31], [9.84, 3.27, 7.41], [5.95, 2.42, 11.22], [2.28, 0.49, 1.93], [7.75, 1.05, 4.16], [5.93, 1.79, 2.44], [7.54, 6.66, 9.86], [3.78, 0.66, 6.67], [11.43, 4.88, 0.65], [5.88, 8.67, 7.27], [5.28, 5.02, 9.7], [5.99, 1.79, 8.59], [0.5, 9.25, 9.29], [9.9, 8.59, 2.19], [0.62, 6.56, 9.75], [0.37, 3.88, 4.32], [2.72, 8.26, 9.08], [6.78, 11.34, 10.8], [7.46, 2.28, 6.49], [11.19, 1.4, 8.82], [9.69, 3.37, 2.19], [1.26, 7.31, 2.53], [9.83, 10.4, 5.0], [0.35, 2.14, 2.24], [0.72, 7.61, 7.22], [7.5, 9.07, 4.48], [1.22, 0.26, 11.05], [5.59, 9.12, 11.47], [3.68, 2.9, 1.06], [0.03, 5.02, 6.69], [0.6, 10.26, 6.37], [6.72, 11.31, 7.05], [8.51, 1.22, 8.64], [8.59, 8.97, 6.89], [0.99, 2.0, 6.28], [10.57, 5.86, 3.13], [7.16, 3.63, 4.36], [6.68, 10.72, 2.56], [10.58, 11.3, 1.55], [10.09, 2.18, 11.1]], "Si": [[4.28, 9.77, 0.72], [1.37, 1.13, 3.09], [7.2, 1.23, 7.66], [7.15, 0.74, 2.7], [6.98, 9.74, 10.9], [5.58, 4.01, 4.49], [11.47, 10.43, 4.9], [8.03, 2.41, 4.99], [8.89, 9.09, 5.3]], "Ta": [[10.01, 1.68, 1.34], [0.99, 4.64, 10.61], [10.1, 9.78, 0.55], [1.75, 9.28, 7.62], [4.94, 10.53, 7.1], [11.17, 3.25, 5.95], [3.02, 2.12, 5.81], [5.73, 9.48, 3.78], [9.69, 2.64, 9.12], [7.73, 7.86, 8.17], [6.95, 5.01, 10.41], [11.33, 4.29, 2.53], [5.34, 0.92, 10.15], [5.25, 6.98, 6.33], [5.46, 3.26, 1.41], [2.61, 1.45, 0.25], [10.95, 7.74, 3.37], [1.63, 8.12, 10.58], [0.35, 11.3, 9.51], [11.23, 6.27, 8.04]], "Te": [[3.97, 4.41, 8.17], [2.67, 6.28, 1.97]]}}, "density": {"method": "The volume that VASP's r²SCAN+rVV10 gave after the learned potential's quench.", "known_error": "It was 4% from the measured density (root mean square) in 45 oxide glasses and dense films.", "g_per_cm3": 5.78}, "thermal_conductivity": {"method": "Calculated by the harmonic theory of Allen and Feldman, in r²SCAN+rVV10 without spin, by our plane-wave PAW DFT code. That relaxed the cell's atoms again at its volume, to 0.003 eV/Å, and found its force constants by perturbation theory, at 500 eV and Γ. They were interpolated to 4×4×4 wavevectors, with the long-ranged forces of the Born charges. A mode's diffusivity sums its couplings to the others by the heat flux, and we gave that sum's delta function a Gaussian's standard deviation of 1.1 meV, which is four spacings of the lower half of the modes. The modes have Bose–Einstein statistics, and the structure is frozen at every temperature. Anharmonicity, the long free paths of sound waves, any electrons' heat and a film's interfaces are left out.", "known_error": "It usually reads low, and it failed its check on films. For about 55 bulk oxide glasses at room temperature, it gave a median 0.8 of the measured value, and 0.65 to 1.1 for eight in ten. About a quarter of those were measured as diffusivities, which we multiplied by our own heat capacities. For 19 oxide and nitride films the median was 0.8 too, but that range was 0.5 to 1.6, and it predicted the changes between one laboratory's films no better than assuming none. In–Zn and In–Ga–Zn oxides read 0.45 to 0.75, and no oxide of Hf or Zr could be checked. Other temperatures are nearly unchecked, and the cold values can be much lower still, as Si₃N₄'s was at 100 K.", "at_300_k_w_per_m_k": 0.576, "along_x_y_and_z_at_300_k_w_per_m_k": [0.552, 0.562, 0.613], "by_temperature_w_per_m_k": {"100 K": 0.32, "150 K": 0.417, "200 K": 0.485, "250 K": 0.536, "300 K": 0.576, "400 K": 0.631, "500 K": 0.666, "600 K": 0.689}}, "dielectric_response": {"method": "Perturbation theory in r²SCAN+rVV10 by our DFT code, on a shifted 2×2×2 mesh, with the ions' part from the harmonic modes at Γ. One soft mode can dominate that part in a cell.", "known_error": "These weren't themselves checked against measurements. In 356 oxide cells both constants were a median 2% above those of a method in VASP, whose static constant erred by about 25% against measured oxides. That one was 1.6 to 1.8 times too high for five of nine films with much La or Zr, and only 0.4 to 0.6 of the four highest measured constants, those of Nb₂O₅, SrTa₂O₆, LaLuO₃ and a bismuth borate.", "electronic_dielectric_constant": 3.51, "static_dielectric_constant": 12.0, "mean_born_charges_e": {"O": -2.22, "Si": 3.96, "Ta": 5.82, "Te": 3.89}}, "run_times": ["r²SCAN+rVV10 relaxation, perturbation theory with a field and Allen–Feldman sums in our DFT code (103 atoms): 625 s on 16 vCPUs (AMD EPYC)."]}